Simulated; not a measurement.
{"formula": "CuAlO2", "space_group": "R-3m", "property": "cell", "units": {"volume": "Å³ per atom", "a": "Å", "c": "Å"}, "notes": ["A calculated cell leaves out zero-point and thermal expansion, unless its method names them.", "The starting structure is a calculated one from the Materials Project, with 4 atoms in the primitive cell.", "A method without structure_from relaxed the crystal itself. Its time sums all of its runs on this crystal, with any search of magnetic orders. A method with structure_from starts from that ground state, whose runs its time leaves out, and so does one with relaxed_again_from, which then relaxes the crystal by its own method. Runs on elements and free atoms, which many crystals share, are mostly left out too. Machines differ, so like runs' times can differ severalfold. K-points are counted before symmetry."], "calculated": {"the local density approximation": [{"method": "LDA", "program": "dft", "values": {"volume": 9.58, "a": 2.818, "c": 16.722}, "vCPU_hours": 0.024, "longest_run": "LDA relaxation (4 atoms, 256 k-points, 5 steps): 5 s on 4 vCPUs (Intel Xeon)"}], "GGAs": [{"method": "BLYP", "program": "dft", "values": {"volume": 10.53, "a": 2.912, "c": 17.208}, "vCPU_hours": 0.03, "longest_run": "BLYP relaxation (4 atoms, 256 k-points, 6 steps): 7 s on 4 vCPUs (Intel Xeon)"}, {"method": "PBE", "program": "dft", "values": {"volume": 10.25, "a": 2.882, "c": 17.094}, "vCPU_hours": 0.03, "longest_run": "PBE relaxation (4 atoms, 256 k-points, 5 steps): 7 s on 4 vCPUs (Intel Xeon)"}, {"method": "PBEsol", "program": "dft", "values": {"volume": 9.91, "a": 2.85, "c": 16.903}, "vCPU_hours": 0.026, "longest_run": "PBEsol single point with band energies (4 atoms, 256 k-points, bands at 157 k-points): 6 s on 4 vCPUs (Intel Xeon)"}, {"method": "revPBE", "program": "dft", "values": {"volume": 10.46, "a": 2.903, "c": 17.205}, "vCPU_hours": 0.027, "longest_run": "revPBE single point (4 atoms, 256 k-points, spin-polarised): 5 s on 4 vCPUs (Intel Xeon)"}, {"method": "RPBE", "program": "dft", "values": {"volume": 10.54, "a": 2.91, "c": 17.247}, "vCPU_hours": 0.031, "longest_run": "RPBE single point (4 atoms, 1,323 k-points): 7 s on 4 vCPUs (AMD EPYC)"}], "GGAs with dispersion forces": [{"method": "PBE+D3", "program": "dft", "values": {"volume": 9.99, "a": 2.851, "c": 17.02}, "vCPU_hours": 0.023, "longest_run": "PBE+D3 relaxation (4 atoms, 256 k-points, 6 steps): 5 s on 4 vCPUs (Intel Xeon)"}, {"method": "revPBE+D3", "program": "dft", "values": {"volume": 9.93, "a": 2.84, "c": 17.058}, "vCPU_hours": 0.04, "longest_run": "revPBE+D3 single point (4 atoms, 1,323 k-points): 17 s on 4 vCPUs (Intel Xeon)"}], "meta-GGAs": [{"method": "r²SCAN", "program": "dft", "values": {"volume": 9.9, "a": 2.845, "c": 16.943}, "vCPU_hours": 0.03, "longest_run": "r²SCAN single point (4 atoms, 256 k-points, spin-polarised): 7 s on 4 vCPUs (Intel Xeon)"}, {"method": "r²SCAN+D3", "program": "dft", "values": {"volume": 9.78, "a": 2.831, "c": 16.908}, "vCPU_hours": 0.032, "longest_run": "r²SCAN+D3 single point with band energies (4 atoms, 256 k-points, bands at 157 k-points): 7 s on 4 vCPUs (Intel Xeon)"}, {"method": "r²SCAN+D4", "program": "dft", "values": {"volume": 9.81, "a": 2.835, "c": 16.914}, "vCPU_hours": 0.029, "longest_run": "r²SCAN+D4 relaxation (4 atoms, 256 k-points, 6 steps): 8 s on 4 vCPUs (Intel Xeon)"}, {"method": "r²SCAN+rVV10", "program": "dft", "values": {"volume": 9.82, "a": 2.836, "c": 16.921}, "vCPU_hours": 0.028, "longest_run": "r²SCAN+rVV10 single point (4 atoms, 1,323 k-points): 7 s on 4 vCPUs (Intel Xeon)"}], "hybrid functionals": [{"method": "B3LYP", "program": "dft", "values": {"volume": 10.21, "a": 2.882, "c": 17.031}, "vCPU_hours": 0.13, "longest_run": "B3LYP relaxation (4 atoms, 196 k-points, 5 steps): 15 s on 16 vCPUs (Intel Xeon)"}, {"method": "HSE06", "program": "dft", "values": {"volume": 9.96, "a": 2.855, "c": 16.933}, "vCPU_hours": 0.14, "longest_run": "HSE06 relaxation (4 atoms, 196 k-points, 6 steps): 15 s on 16 vCPUs (Intel Xeon)"}, {"method": "HSE06+D3", "program": "dft", "values": {"volume": 9.68, "a": 2.821, "c": 16.849}, "vCPU_hours": 0.17, "longest_run": "HSE06 single point with band energies (4 atoms, 256 k-points, bands at 4 k-points): 16 s on 16 vCPUs (AMD EPYC)"}, {"method": "HSEsol", "program": "dft", "values": {"volume": 9.73, "a": 2.834, "c": 16.792}, "vCPU_hours": 0.24, "longest_run": "HSEsol relaxation (4 atoms, 196 k-points, 5 steps): 35 s on 16 vCPUs (AMD EPYC)"}, {"method": "PBE0", "program": "dft", "values": {"volume": 9.96, "a": 2.855, "c": 16.928}, "vCPU_hours": 0.22, "longest_run": "PBE0 relaxation (4 atoms, 196 k-points, 6 steps): 36 s on 16 vCPUs (AMD EPYC)"}, {"method": "r²SCAN0", "program": "dft", "values": {"volume": 9.77, "a": 2.834, "c": 16.853}, "vCPU_hours": 0.12, "longest_run": "r²SCAN0 relaxation (4 atoms, 196 k-points, 6 steps): 11 s on 16 vCPUs (AMD EPYC)"}, {"method": "r²SCANh", "program": "dft", "values": {"volume": 9.84, "a": 2.841, "c": 16.901}, "vCPU_hours": 0.13, "longest_run": "r²SCANh single point with band energies (4 atoms, 256 k-points, bands at 5 k-points): 11 s on 16 vCPUs (Intel Xeon)"}]}}